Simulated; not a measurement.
{"material": "amorphous SiO₂/largely crystalline HfO₂ with an oxide layer of 50% P and 50% U", "family": "dipole layers between amorphous silica and largely crystalline hafnia", "design": {"dopant": "U", "codopant": "P", "share": 50}, "added_cations_1e14_per_cm2": {"P": 3.63, "U": 3.63}, "method": "Learned potentials made this structure. NEP89 quenched the two films, and PET-MAD relaxed them, and then, with every mass set to 25 u, melted the middle of the stack at 5000 K, held it at 3200 K for 4.5 ps, cooled it to 1400 K in 9 ps and then to 100 K, and relaxed it. r²SCAN at 500 eV (PAW, Γ point, dipole correction) then relaxed it for up to 12 steps, towards 0.12 eV/Å. Atoms tagged 0 stayed where the potentials put them, and those tagged 2 moved as one body. The undoped stacks' and crystalline oxides' values were calculated beforehand in the DFT code, with the same PAW files. A threshold shift is the vacuum step of a blank, which is the same stack with a layer of HfO₂, less this stack's. In trials with P alone, no chain of bonds joined the silica to the hafnia in 3 of 16 cells. The shift of such a cell is that of two separate faces with the oxide between them, and not of a bonded gate stack.", "check_against_measurements": "This method missed its check: for six elements, differences between mean shifts were 0.32 V off, where 0.25 was allowed and predicting no change gives 0.44. That supports a large change's direction, and not its size. The other quantities are unchecked. No measured shift was compared for P. No measured shift was compared for U.", "limits": "There is no silicon channel, gate metal or fixed charge, and the layer was put at the interface by hand. The potentials have no explicit long-range electrostatics. PET-MAD's energies favour large dipoles more than r²SCAN's do, so it probably exaggerates differences between layers. The slab's free faces can set its gap. The melt's height is fixed by an assumed volume for each oxide, which the added thickness mostly repeats.", "note": "This is one small glass. Its step scatters from glass to glass by 0.6 to 1.2 V, depending on the layer, so only the mean of many is a prediction. A state's shares are as the DFT code divides it among the atoms, and another division would give other shares.", "zero_of_the_shifts": "The blank only adds HfO₂ to HfO₂, which should shift nothing, yet its vacuum step lies 0.26 ± 0.05 V from that of the stack with no layer, for an unknown cause. So the zero of these shifts is unsure by about that much, and those from the blank were mostly more negative than the measured ones.", "threshold_shift_of_all_cells_V": {"mean": -0.467, "standard_error": 0.073, "cells": 119, "mean_from_the_stack_with_no_layer": -0.19}, "r2SCAN": {"vacuum_step_hafnia_less_silica_eV": -2.65, "slab_gap_eV": 0.36, "highest_filled_state_shares": {"O": 0.95, "Si": 0.05, "Hf": 0.0, "U": 0.0, "P": 0.0}, "lowest_empty_state_shares": {"O": 0.09, "Si": 0.0, "Hf": 0.0, "U": 0.9, "P": 0.0}, "threshold_shift_V": 0.795, "largest_force_left_eV_per_angstrom": 0.108, "dopants": {"P": {"effective_coordination_number": 3.97, "oxygen_bond_angstrom": 1.538, "share_of_its_oxygens_on_Si": 0.25, "share_of_its_oxygens_on_Hf": 0.5}, "U": {"effective_coordination_number": 4.67, "oxygen_bond_angstrom": 2.039, "share_of_its_oxygens_on_Si": 0.05, "share_of_its_oxygens_on_Hf": 0.7}}, "Si_O_Si_bridges": 45, "oxygens_on_one_Si": 7, "O_O_bonds": 0}, "structure_from_the_learned_potentials": {"cell_angstrom": [10.5, 10.5, 30.0], "elements": "O O O O O O O O O O Si O O Si O Si O Si Si Si O O Si O Si Si O O O O O O O O O Si Si Si Si O O O O Si Si Si Si O O O O O O Si O Si Si Si O Si Si O O O Si O O O O O O O Hf O O Hf O O O Hf Hf O Hf O Hf Hf Hf Hf O Hf O O Hf O O O Hf Hf Hf O O O O O O O O O O O O Hf Hf O Hf Hf O O O Hf O O Hf O O O O O Hf O O O O O O Hf O O Hf O O O O Hf O O O U O O O O O O P O O U O O O O O O P U O U P O P O O O", "tags": "000000101001100110010111001110000001011111110011010100101011101010111111111211222211112211212122112222211112221211221211111121212122122122112222111111111111111111111111111111", "positions_angstrom": [[5.554, 1.892, 5.985], [6.562, 4.452, 5.477], [10.26, 9.547, 7.422], [0.335, 1.472, 8.541], [4.855, 10.169, 7.349], [3.696, 0.195, 5.009], [2.245, 5.824, 11.923], [0.95, 10.071, 5.096], [1.202, 8.687, 11.958], [6.982, 8.707, 7.45], [5.445, 3.518, 6.279], [3.878, 7.317, 13.456], [4.642, 1.072, 11.194], [2.313, 3.588, 5.913], [0.058, 5.784, 7.688], [3.932, 7.144, 9.612], [7.241, 7.809, 17.373], [0.138, 5.9, 6.073], [1.889, 1.726, 8.145], [4.79, 8.635, 13.697], [4.656, 7.613, 8.254], [2.76, 8.192, 9.857], [2.599, 6.298, 13.431], [9.494, 4.939, 10.046], [2.177, 0.62, 5.469], [10.296, 10.442, 8.751], [8.138, 4.117, 12.12], [2.037, 0.711, 11.617], [9.294, 2.246, 10.951], [8.821, 9.131, 5.392], [3.919, 3.954, 5.821], [5.776, 3.847, 7.869], [0.394, 7.495, 5.724], [2.238, 0.575, 7.077], [6.264, 9.827, 5.209], [5.744, 10.372, 11.163], [7.304, 8.705, 5.837], [3.143, 1.638, 10.896], [0.304, 5.562, 9.316], [1.898, 9.759, 16.025], [8.887, 0.053, 9.535], [6.503, 5.67, 9.891], [4.902, 7.279, 10.909], [2.877, 4.731, 10.804], [7.601, 5.665, 5.919], [6.919, 4.729, 8.673], [8.778, 0.706, 11.028], [7.565, 5.251, 16.703], [7.612, 5.646, 7.542], [3.522, 5.612, 9.473], [9.173, 5.46, 5.472], [9.868, 0.065, 12.065], [2.057, 3.175, 7.46], [10.387, 9.056, 5.88], [0.801, 9.7, 9.728], [5.102, 0.3, 5.865], [5.574, 5.851, 11.209], [5.566, 8.991, 8.215], [1.446, 4.583, 9.848], [0.946, 10.261, 12.296], [8.684, 3.688, 10.621], [7.103, 7.134, 5.382], [4.511, 4.721, 11.52], [1.957, 2.213, 5.046], [1.264, 8.305, 10.379], [1.336, 4.87, 5.563], [5.774, 9.606, 9.717], [6.562, 5.978, 12.519], [2.8, 3.138, 11.307], [0.366, 7.079, 9.908], [2.956, 1.514, 9.302], [7.629, 3.464, 9.423], [4.651, 2.804, 19.627], [3.088, 1.403, 19.29], [8.306, 1.226, 21.31], [1.312, 7.126, 23.459], [2.954, 3.891, 19.317], [8.248, 6.738, 21.418], [8.311, 5.76, 24.935], [10.062, 4.461, 24.564], [4.814, 1.877, 23.462], [4.814, 5.757, 24.931], [9.922, 5.349, 20.832], [1.38, 6.969, 14.239], [2.851, 5.383, 20.828], [7.452, 7.156, 15.527], [6.56, 9.71, 24.561], [6.564, 4.464, 24.562], [6.201, 1.538, 19.081], [6.521, 0.404, 20.797], [6.56, 8.237, 23.169], [0.1, 8.563, 17.734], [1.311, 1.875, 23.463], [1.429, 6.859, 21.319], [1.31, 8.566, 24.984], [8.31, 0.508, 24.938], [0.706, 8.003, 15.836], [10.136, 0.378, 20.903], [10.06, 9.711, 24.562], [3.063, 2.986, 23.177], [10.062, 2.987, 23.176], [8.309, 8.566, 24.981], [4.815, 3.317, 24.988], [5.017, 9.476, 17.928], [1.227, 4.28, 21.069], [0.87, 2.948, 17.021], [8.088, 0.166, 17.328], [4.808, 0.508, 24.934], [10.062, 8.237, 23.172], [3.062, 8.238, 23.172], [5.578, 3.957, 17.968], [8.311, 7.125, 23.456], [7.121, 1.817, 17.26], [2.925, 8.903, 19.495], [4.811, 7.125, 23.457], [3.063, 4.461, 24.564], [1.337, 1.612, 21.272], [1.312, 5.756, 24.932], [10.041, 6.664, 19.438], [6.801, 5.38, 21.013], [8.28, 4.165, 20.974], [4.879, 4.408, 20.845], [0.923, 8.095, 19.64], [6.044, 8.225, 14.636], [8.313, 3.318, 24.988], [8.742, 2.582, 16.054], [10.059, 5.708, 22.976], [5.385, 9.375, 12.387], [8.312, 1.874, 23.464], [1.235, 9.572, 21.142], [1.311, 3.315, 24.991], [3.054, 0.459, 22.977], [10.306, 4.107, 18.956], [3.062, 5.71, 22.977], [10.057, 0.459, 22.978], [2.976, 0.031, 20.829], [4.811, 8.565, 24.985], [6.559, 0.459, 22.977], [8.595, 8.983, 18.175], [4.906, 7.011, 20.881], [1.309, 0.506, 24.936], [6.563, 5.709, 22.974], [6.564, 2.988, 23.174], [3.06, 9.712, 24.562], [6.256, 3.706, 13.684], [7.055, 9.318, 19.699], [3.085, 4.791, 16.921], [5.045, 8.282, 19.262], [10.386, 1.341, 19.116], [7.918, 3.507, 18.255], [2.375, 7.21, 16.723], [6.904, 5.789, 19.03], [9.616, 9.233, 19.96], [4.84, 9.713, 20.969], [2.518, 0.068, 14.885], [4.533, 6.641, 17.849], [9.196, 8.044, 15.424], [9.773, 4.094, 16.598], [2.38, 6.292, 18.976], [5.317, 5.326, 15.445], [3.757, 9.779, 14.337], [5.601, 2.258, 15.977], [8.117, 5.407, 14.29], [4.852, 1.713, 21.32], [3.099, 6.18, 17.55], [4.41, 3.745, 15.203], [2.916, 1.512, 15.09], [1.257, 2.746, 19.187], [7.251, 4.75, 13.218], [10.464, 5.796, 16.531], [6.935, 4.693, 17.988], [3.049, 4.834, 14.168], [1.286, 10.435, 13.881], [7.234, 0.498, 11.466]]}, "structure_after_r2SCAN": {"cell_angstrom": [10.5, 10.5, 30.0], "elements": "O O O O O O O O O O Si O O Si O Si O Si Si Si O O Si O Si Si O O O O O O O O O Si Si Si Si O O O O Si Si Si Si O O O O O O Si O Si Si Si O Si Si O O O Si O O O O O O O Hf O O Hf O O O Hf Hf O Hf O Hf Hf Hf Hf O Hf O O Hf O O O Hf Hf Hf O O O O O O O O O O O O Hf Hf O Hf Hf O O O Hf O O Hf O O O O O Hf O O O O O O Hf O O Hf O O O O Hf O O O U O O O O O O P O O U O O O O O O P U O U P O P O O O", "tags": "000000101001100110010111001110000001011111110011010100101011101010111111111211222211112211212122112222211112221211221211111121212122122122112222111111111111111111111111111111", "positions_angstrom": [[5.554, 1.892, 5.985], [6.562, 4.452, 5.477], [10.26, 9.547, 7.422], [0.335, 1.472, 8.541], [4.855, 10.169, 7.349], [3.696, 0.195, 5.009], [2.284, 5.72, 11.988], [0.95, 10.071, 5.096], [1.19, 8.683, 11.992], [6.982, 8.707, 7.45], [5.445, 3.518, 6.279], [3.907, 7.284, 13.473], [4.628, 1.014, 11.234], [2.313, 3.588, 5.913], [0.058, 5.784, 7.688], [3.9, 7.167, 9.599], [7.048, 7.584, 17.578], [0.138, 5.9, 6.073], [1.889, 1.726, 8.145], [4.807, 8.61, 13.718], [4.656, 7.613, 8.254], [2.761, 8.241, 9.886], [2.681, 6.221, 13.459], [9.503, 4.941, 10.072], [2.177, 0.62, 5.469], [10.296, 10.442, 8.751], [8.113, 4.16, 12.15], [2.022, 0.692, 11.583], [9.266, 2.264, 11.011], [8.821, 9.131, 5.392], [3.919, 3.954, 5.821], [5.776, 3.847, 7.869], [0.394, 7.495, 5.724], [2.238, 0.575, 7.077], [6.264, 9.827, 5.209], [5.753, 10.337, 11.178], [7.304, 8.705, 5.837], [3.148, 1.61, 10.884], [0.316, 5.541, 9.31], [1.855, 9.556, 15.94], [8.886, 0.085, 9.54], [6.537, 5.711, 9.875], [4.866, 7.275, 10.904], [2.886, 4.69, 10.786], [7.601, 5.665, 5.919], [6.919, 4.729, 8.673], [8.771, 0.713, 11.036], [7.698, 5.047, 16.844], [7.612, 5.646, 7.542], [3.452, 5.647, 9.472], [9.173, 5.46, 5.472], [9.857, 0.07, 12.083], [2.057, 3.175, 7.46], [10.387, 9.056, 5.88], [0.76, 9.685, 9.758], [5.102, 0.3, 5.865], [5.566, 5.86, 11.151], [5.566, 8.991, 8.215], [1.435, 4.538, 9.865], [0.94, 10.27, 12.297], [8.677, 3.704, 10.64], [7.103, 7.134, 5.382], [4.552, 4.679, 11.418], [1.957, 2.213, 5.046], [1.259, 8.306, 10.403], [1.336, 4.87, 5.563], [5.777, 9.581, 9.733], [6.512, 6.016, 12.502], [2.82, 3.107, 11.318], [0.415, 7.043, 9.94], [2.971, 1.511, 9.293], [7.61, 3.473, 9.461], [4.731, 2.524, 19.671], [3.141, 1.177, 19.384], [8.36, 0.966, 21.388], [1.372, 6.834, 23.522], [3.08, 3.698, 19.364], [8.302, 6.454, 21.476], [8.371, 5.468, 24.998], [10.122, 4.169, 24.627], [4.874, 1.585, 23.525], [4.874, 5.465, 24.994], [10.015, 5.193, 20.871], [1.427, 6.796, 14.298], [3.035, 5.21, 20.854], [7.242, 6.978, 15.71], [6.62, 9.418, 24.624], [6.624, 4.172, 24.625], [6.297, 1.297, 19.123], [6.601, 0.143, 20.852], [6.62, 7.945, 23.232], [0.323, 8.376, 17.819], [1.371, 1.583, 23.526], [1.459, 6.572, 21.357], [1.37, 8.274, 25.047], [8.37, 0.216, 25.001], [0.746, 7.792, 15.923], [10.18, 0.145, 20.952], [10.12, 9.419, 24.625], [3.123, 2.694, 23.24], [10.122, 2.695, 23.239], [8.369, 8.274, 25.044], [4.875, 3.025, 25.051], [5.07, 9.347, 18.116], [1.332, 4.037, 21.063], [1.044, 2.795, 17.267], [8.145, -0.147, 17.405], [4.868, 0.216, 24.997], [10.122, 7.945, 23.235], [3.122, 7.946, 23.235], [5.622, 3.755, 17.982], [8.371, 6.833, 23.52], [7.247, 1.534, 17.3], [3.032, 8.645, 19.586], [4.871, 6.833, 23.52], [3.123, 4.169, 24.627], [1.407, 1.368, 21.345], [1.372, 5.464, 24.995], [10.017, 6.535, 19.474], [6.92, 5.013, 21.11], [8.45, 3.889, 21.064], [5.007, 4.078, 20.917], [0.995, 7.896, 19.698], [6.002, 8.188, 14.75], [8.373, 3.026, 25.051], [8.94, 2.332, 16.272], [10.119, 5.416, 23.039], [5.458, 9.329, 12.429], [8.372, 1.582, 23.526], [1.292, 9.345, 21.191], [1.371, 3.023, 25.054], [3.114, 0.167, 23.04], [10.337, 3.985, 19.006], [3.122, 5.418, 23.04], [10.117, 0.167, 23.041], [3.066, -0.224, 20.905], [4.871, 8.273, 25.048], [6.619, 0.167, 23.04], [8.708, 8.6, 18.113], [4.806, 6.664, 21.007], [1.369, 0.214, 24.999], [6.623, 5.417, 23.037], [6.624, 2.696, 23.237], [3.12, 9.42, 24.625], [6.225, 3.796, 13.736], [7.123, 9.044, 19.796], [3.218, 4.628, 16.927], [5.153, 8.048, 19.356], [10.386, 1.275, 19.259], [7.954, 3.245, 18.367], [2.461, 7.024, 16.73], [6.946, 5.502, 19.151], [9.688, 9.087, 19.898], [4.925, 9.431, 21.063], [2.5, -0.011, 14.897], [4.561, 6.467, 17.948], [9.096, 7.829, 15.961], [9.874, 3.908, 16.847], [2.38, 6.055, 18.99], [5.519, 5.358, 15.619], [3.739, 9.739, 14.3], [5.822, 2.19, 15.961], [8.048, 5.48, 14.318], [4.9, 1.417, 21.365], [3.144, 6.001, 17.593], [4.616, 3.723, 15.29], [2.938, 1.372, 15.288], [1.352, 2.568, 19.372], [7.231, 4.837, 13.208], [10.615, 5.577, 16.619], [6.998, 4.441, 18.076], [3.324, 4.8, 14.206], [1.298, 10.525, 13.873], [7.231, 0.492, 11.482]]}, "run_times": ["melt and quench of 2 cells with the learned potential PET-MAD, 64 runs (174 atoms): 2,369 to 5,615 s each on 4 vCPUs (AMD EPYC, Intel Xeon).", "r²SCAN relaxation, 128 runs (174 atoms): 483 to 8,116 s each on 16 vCPUs (AMD EPYC, Intel Xeon).", "HSE06 single point, 4 runs (174 atoms): 619 to 844 s each on 16 vCPUs (AMD EPYC)."]}